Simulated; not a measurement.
{"formula": "LaNiRh", "space_group": "P-6m2", "property": "Bader charges", "method": {"name": "r²SCAN, with Bader's analysis of the density", "program": "our DFT code", "known_error": "In our tests on over 100 crystals, our DFT code's and VASP's mean charges of an element differed by 0.01 e in the median, and by about 0.3 e at most, in perchlorates, where our DFT code's match a calculation with all the electrons."}, "notes": ["A Bader charge is not an oxidation state: in a salt it's usually smaller, and in an alloy it also counts how the atoms share the space.", "Our own script averages the atoms' charges, and gives any maximum of the density on a bond between two like atoms of a non-metal or metalloid to those atoms.", "Electrons between the atoms, as in an electride, count as an atom's unless the density has a maximum there."], "values": {"mean_charges_e": {"La": 1.53, "Ni": -0.5, "Rh": -1.03}, "mean_basin_volumes_Å3": {"La": 21.2, "Ni": 16.9, "Rh": 22.6}}, "structure": {"cell": {"a": 4.147, "c": 4.076}, "sites": [["La", "1a", 0, 0, 0], ["Ni", "1d", "1/3", "2/3", 0.5], ["Rh", "1f", "2/3", "1/3", 0.5]], "relaxed_in": "r²SCAN", "starting_structure": "a calculated one from the Alexandria database"}, "ground_state": {"method": "r²SCAN", "program": "our DFT code", "energy_above_hull_meV_per_atom": 68, "magnetic_order": "none"}, "notes_on_the_results": {"notes": ["The remaining notes are on the crystal's structure and ground state.", "Another structure of this formula, one from Alexandria in space group Imma, lies 42 meV per atom below the crystal."]}, "run_times": {"this_property": ["Our DFT code, r²SCAN single point with Bader charges (3 atoms, 16×16×16 k-mesh): 25 s on 4 vCPUs (Intel Xeon)."]}}